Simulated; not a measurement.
{"formula": "Ta", "space_group": "Im-3m", "property": "dilute substitutional solute", "of": {"solute": "Co"}, "method": {"name": "r²SCAN supercell, relaxed in a fixed cell and corrected for its strain", "program": "dft", "known_error": "In pure non-magnetic metals, plain r²SCAN missed 22 measured heats of solution by 0.13 eV on average and up to 0.5, 32 changes of volume by 0.6 Å³ and up to 3.8, with transition metals' the worst, and 18 bindings with a vacancy by 0.07 eV and up to 0.2, and all three heats at saturation were 0.3 to 0.7 eV too high."}, "notes": ["One atom of Co took the place of one of Ta in a supercell of 54 atoms that repeats every 9.9 Å, and the atoms were relaxed in the fixed cell.", "No site between the atoms was calculated. Each relaxation kept its starting symmetry, so a lower form with less would have been missed. Zero-point motion and the entropy of vibrations are left out.", "The values leave out spin–orbit coupling.", "The remaining notes are on the crystal's structure and ground state.", "A real form can lie above another if it is made at high pressure or temperature. DFT can also misrank two forms, as r²SCAN puts rutile above anatase, and hcp Co above bcc."], "caution": "The crystal's structure or ground state is in some doubt; see the notes after the results.", "values": {"replaces": "Ta", "heat_of_solution_from_its_element_eV": 0.15, "heat_of_solution_at_saturation_eV": 0.68, "change_of_volume_Å3_per_solute_atom": -7.3, "solute_moment_μB": 1.4}, "structure": {"cell": {"a": 3.305}, "sites": [["Ta", "2a", 0, 0, 0]], "relaxed_in": "r²SCAN", "starting_structure": "a measured one from the Crystallography Open Database"}, "ground_state": {"method": "r²SCAN", "program": "dft", "energy_above_hull_meV_per_atom": 9, "magnetic_order": "none"}, "notes_on_the_results": {"notes": ["Its heat of solution is 0.15 eV, counted from ferromagnetic fcc Co (space group Fm-3m, lower in r²SCAN than its usual form). At saturation the heat is 0.68 eV, with a chemical potential, counted from the element at 0 K, of −0.54 eV for Co, in equilibrium with solid Ta₂Co from the Materials Project. The higher that is, the less dissolves. r²SCAN puts the magnetic metal Co too low in energy beside many of its compounds, so a heat that is counted from it may be some tenths of an eV too high, above all where the solute loses its moment.", "Relaxing moves the nearest atoms: 14 Ta by between 0.07 Å inwards and 0.03 Å outwards. By the cell's stress and the host's bulk modulus, each atom of Co would shrink the crystal by 7.3 Å³, or 41% of a mean atom's volume. For the fixed cell's strain, 0.02 eV has been taken off its energy there. The Co has a moment of 1.41 μB. A real solute's may fluctuate or be screened, which this calculation can't show, and its size and heat depend on it.", "The whole cell has a net moment of 0.2 μB.", "The remaining notes are on the crystal's structure and ground state.", "The crystal lies 9 meV per atom above another structure of this formula, a measured one (COD 2105715) in space group P-42_1m."]}, "run_times": {"this_property": ["Choice of a supercell: 4 s on 16 vCPUs (Intel Xeon).", "r²SCAN single point, 3 runs (1 atom, 6,912 k-points): 4 to 5 s each on 4 vCPUs (AMD EPYC), summing to 14 s.", "r²SCAN single point, 2 runs (54 atoms, spin-polarised): 35 s (3×3×3 k-mesh) and 67 s (128 k-points) on 16 vCPUs (AMD EPYC).", "r²SCAN relaxation in a fixed cell, 3 runs (54 atoms, 3×3×3 k-mesh): from 15 s (3 steps) to 33 s (spin-polarised, 4 steps) on 16 vCPUs (AMD EPYC), summing to 69 s.", "Together these used 48 vCPU-minutes.", "Its runs, timed or not, include those on the perfect crystal, but not any shared ones behind its elements' energies and its competing phases."]}}